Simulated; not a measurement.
{"formula": "Zr4FeRh3", "space_group": "P4/mmm", "property": "plasma frequency and Fermi velocity", "method": {"name": "r²SCAN", "program": "The DFT code and BoltzTraP2 26.3.1", "known_error": "In our tests on 28 metals, its plasma frequencies missed the measured ones by 13% in the median and were mostly too high, most of all in the magnets Fe and FeSn, at 1.7 and 2.6 times the measured."}, "notes": ["BoltzTraP2 interpolated the bands from 3364 irreducible k-points. The sums over the Fermi surface are at 300 K, without spin–orbit coupling. The plasma frequency is Drude's, unscreened. All electrons are taken to have one mean free path λ, which isn't calculated. Correlations that make electrons heavier are left out.", "These are the figures of the magnetic order that is given, and can change much with that order.", "The remaining notes are on the crystal's structure and ground state.", "r²SCAN puts the magnetic metals Cr, Fe and Co too low in energy beside many of their compounds, so one that has been made can seem unstable, most of all where that element is among its competing phases.", "r²SCAN can give a metal moments that are too large, or that the real one lacks, and can choose the wrong order."], "values": {"plasma_frequency_eV": 4.31, "rms_fermi_velocity_1e5_m_per_s": 4.33, "resistivity_times_mean_free_path_1e-16_ohm_m2": 12.3, "lowest_plasma_frequency_eV": 1.78, "highest_plasma_frequency_eV": 5.13, "resistivity_times_mean_free_path_along_best_axis_1e-16_ohm_m2": 8.79, "resistivity_times_mean_free_path_along_worst_axis_1e-16_ohm_m2": 61.9}, "structure": {"cell": {"a": 3.267, "c": 13.052}, "sites": [["Zr", "2g", 0, 0, 0.12], ["Zr", "2g", 0, 0, 0.3737], ["Fe", "1c", 0.5, 0.5, 0], ["Rh", "1d", 0.5, 0.5, 0.5], ["Rh", "2h", 0.5, 0.5, 0.2525]], "relaxed_in": "r²SCAN", "starting_structure": "a calculated one from the Alexandria database"}, "ground_state": {"method": "r²SCAN", "program": "dft", "energy_above_hull_meV_per_atom": 59, "magnetic_order": "antiferromagnetic"}, "notes_on_the_results": {"notes": ["The plasma frequency is 5.13 eV in the ab plane and 1.78 along c, with a root mean square of 4.31. On their own k-mesh, these sums have 0.66 states per eV and atom at the Fermi level.", "The resistivity times λ is 8.79 × 10⁻¹⁶ Ω m² in the ab plane and 61.9 along c, with a harmonic mean of 12.3."]}, "run_times": {"this_property": ["r²SCAN single point with band energies, 24 runs (16 atoms, 338 k-points, spin-polarised): from 45 s (bands at 45 k-points) to 4.5 min (bands at 315 k-points) on 16 vCPUs, summing to 39 min.", "BoltzTraP2, band interpolation and Boltzmann transport, 5 runs (16 atoms, 28 bands): from 10 s (45 irreducible k-points) to 31 s (1,260 irreducible k-points) on 4 vCPUs (AMD EPYC), summing to 71 s.", "BoltzTraP2, band interpolation and Boltzmann transport (16 atoms, 28 bands, 3,364 irreducible k-points): 1.9 min on 32 vCPUs (AMD EPYC).", "Together these used 11 vCPU-hours."]}}